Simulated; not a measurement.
{"formula": "Hf2Mo2C3", "space_group": "C2/m", "property": "Bader charges", "method": {"name": "r²SCAN, with Bader's analysis of the density", "program": "our DFT code", "known_error": "In our tests on over 100 crystals, our DFT code's and VASP's mean charges of an element differed by 0.01 e in the median, and by about 0.3 e at most, in perchlorates, where our DFT code's match a calculation with all the electrons."}, "notes": ["Sites are numbered by element in the order of the structure's list, and are given only where an element's atoms differ by 0.05 e or more.", "A Bader charge is not an oxidation state: in a salt it's usually smaller, and in an alloy it also counts how the atoms share the space.", "Our own script averages the atoms' charges, and gives any maximum of the density on a bond between two like atoms of a non-metal or metalloid to those atoms.", "Electrons between the atoms, as in an electride, count as an atom's unless the density has a maximum there.", "The values leave out spin–orbit coupling."], "values": {"mean_charges_e": {"Hf": 1.89, "Mo": 0.85, "C": -1.82}, "charges_of_unlike_sites_e": {"C1": -1.92, "C2": -1.77}, "mean_basin_volumes_Å3": {"Hf": 12.1, "Mo": 15.3, "C": 11.4}}, "structure": {"cell": {"a": 10.699, "b": 3.181, "c": 5.43, "beta": 105.51}, "sites": [["Hf", "4i", 0.382, 0, 0.146], ["Mo", "4i", 0.1429, 0, 0.3515], ["C", "2a", 0, 0, 0], ["C", "4i", 0.2495, 0, 0.7505]], "relaxed_in": "r²SCAN", "starting_structure": "a calculated one, made by putting other elements into a structure from the Materials Project or the Crystallography Open Database and relaxing it with the learned potential PET-OMat"}, "ground_state": {"method": "r²SCAN", "program": "our DFT code", "energy_above_hull_meV_per_atom": 43, "magnetic_order": "none"}, "run_times": {"this_property": ["Our DFT code, r²SCAN single point with Bader charges (7 atoms, 972 k-points): 31 s on 4 vCPUs (AMD EPYC)."]}}